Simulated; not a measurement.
{"formula": "MgZn3S4", "space_group": "Pm", "property": "electric field gradients and quadrupole couplings", "method": {"name": "r²SCAN", "program": "dft", "known_error": "In our tests on 74 crystals, 83 quadrupole couplings of various elements lay typically 10% from the measured ones, and within 25% four times in five, though small ones can be far off."}, "notes": ["The gradients are for atoms at rest. Vzz is the tensor's principal value of largest size. A coupling is the size of eQVzz/h, for the isotope's tabulated quadrupole moment Q (Stone, IAEA, INDC(NDS)-0833, 2021). A site's number counts its element's sites in the structure's order.", "The remaining notes are on the crystal's structure and ground state.", "The gap in r²SCAN is typically 20 to 30% too narrow, by our tests."], "caution": "Some of these results are doubtful; see the notes after them.", "structure": {"cell": {"a": 6.308, "b": 3.856, "c": 6.694, "beta": 90.03}, "sites": [["Mg", "1a", 0, 0, 0], ["Zn", "1a", 0.4992, 0, 0.6632], ["Zn", "1b", 0.4993, 0.5, 0.17], ["Zn", "1b", 1, 0.5, 0.5004], ["S", "1a", 0.1276, 0, 0.6577], ["S", "1a", 0.6125, 0, 0.9988], ["S", "1b", 0.1301, 0.5, 0.1768], ["S", "1b", 0.6271, 0.5, 0.5006]], "relaxed_in": "r²SCAN", "starting_structure": "a calculated one from the Alexandria database"}, "values": {"sites": {"Mg": {"Vzz_1e21_V_per_m2": 0.21, "asymmetry": 0.96, "isotope": "25Mg", "quadrupole_coupling_size_MHz": 1.02, "highest_NQR_line_MHz": 0.271}, "Zn1": {"Vzz_1e21_V_per_m2": -0.25, "asymmetry": 0.01, "Vzz_axis": "towards a neighbouring S", "isotope": "67Zn", "quadrupole_coupling_size_MHz": 0.741, "highest_NQR_line_MHz": 0.222}, "Zn2": {"Vzz_1e21_V_per_m2": -0.29, "asymmetry": 0.11, "Vzz_axis": "towards a neighbouring S", "isotope": "67Zn", "quadrupole_coupling_size_MHz": 0.842, "highest_NQR_line_MHz": 0.252}, "Zn3": {"Vzz_1e21_V_per_m2": 0.57, "asymmetry": 0.4, "Vzz_axis": "at 75° to its shortest bond (to S)", "isotope": "67Zn", "quadrupole_coupling_size_MHz": 1.69, "highest_NQR_line_MHz": 0.491}, "S1": {"Vzz_1e21_V_per_m2": -4.35, "asymmetry": 0.01, "isotope": "33S", "quadrupole_coupling_size_MHz": 7.3, "highest_NQR_line_MHz": 3.65}, "S2": {"Vzz_1e21_V_per_m2": -4.14, "asymmetry": 0.06, "isotope": "33S", "quadrupole_coupling_size_MHz": 6.95, "highest_NQR_line_MHz": 3.48}, "S3": {"Vzz_1e21_V_per_m2": -4.55, "asymmetry": 0.8, "isotope": "33S", "quadrupole_coupling_size_MHz": 7.64, "highest_NQR_line_MHz": 4.2}, "S4": {"Vzz_1e21_V_per_m2": -0.067, "asymmetry": 0.16, "isotope": "33S", "quadrupole_coupling_size_MHz": 0.113, "highest_NQR_line_MHz": 0.057}}}, "ground_state": {"method": "r²SCAN", "program": "dft", "energy_above_hull_meV_per_atom": 19, "magnetic_order": "none"}, "notes_on_the_results": {"notes": ["Where the asymmetry is near 1, Vzz's sign and axis say little."]}, "run_times": {"this_property": ["r²SCAN single point with electric field gradients (8 atoms, 216 k-points): 15 s on 4 vCPUs (AMD EPYC)."]}}